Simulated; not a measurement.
{"fragment": "RhCl3", "formula": "RhCl3", "face": "Rh(111)", "about": "Part of a network of reactions for the thermal atomic layer deposition of Rh on itself. The slab was cut from the crystal at rev-vdW-DF2's lattice (a = 3.811 Å), and is 6.6 Å thick, with its lowest 50% of atoms held. In rev-vdW-DF2's tests of this slab with Cl, CO and an adatom, a finer k-mesh than the energies' moved an energy of adsorption by up to 0.01 eV (0.6%), a wider cell (where the site was the same) by 0.04 eV (2.1%), and more held layers by 0.06 eV (3.0%), where the percentages are of those energies' mean size. The clean slab has no moment in rev-vdW-DF2, but r²SCAN+rVV10 has a magnetic state that is 3 meV an atom lower, which isn't used.", "method": "Plane-wave PAW DFT. rev-vdW-DF2 made the structures and vibrations, from starts that learned potentials proposed, and r²SCAN+rVV10, optB88-vdW and RPBE are single points on those structures. optB88-vdW is close kin to rev-vdW-DF2, so their agreement shows little, and RPBE has no dispersion, so it binds large fragments too weakly. A star marks what is adsorbed. Each fragment is alone in its cell on a clean face, where a film that grows is crowded and rough. Energies are electronic, with no zero-point energy unless they say so. The slab is Rh64, with its lowest 32 atoms held, in a cell of 1.01 nm² by 22.5 Å, with a dipole correction. Its k-mesh is 2×2 shifted for structures and 3×3 shifted for energies, which are extrapolated from a Gaussian smearing of 0.2 eV. Each energy had a search for lower electronic states. rev-vdW-DF2's also tested for a magnet, and the other methods have spin only where it found one. Free molecules and solids were relaxed in rev-vdW-DF2 too, in cells and meshes of their own, and each method has one cutoff for them and the slab. Atoms count as bonded within 1.22 times the sum of their covalent radii plus 0.1 Å, and hollows of different stacking aren't told apart. Wavenumbers are with the slab held still, so by the reduced mass the stretch of a bond to one of its atoms is too low, by up to about half where that atom is much the lighter.", "search": "The learned potential PET-MAD relaxed 112 starts, which were made by bringing the free molecule down onto the face, and as that could put its centre on the slab, 48 more that were docked. It then tried 64 changes to the lowest. Another learned potential relaxed 144 more starts. DFT relaxed 5 of the proposed structures.", "known_errors": ["Against 9 binding energies of H, O and small molecules on Ru, Rh and Ir, derived from measurements, the mean absolute error was 0.33 eV (29% of the mean size) in rev-vdW-DF2, 0.49 (43%) in r²SCAN+rVV10, 0.33 (29%) in optB88-vdW and 0.29 (25%) in RPBE. In rev-vdW-DF2, all of them were too strong. RPBE's error is mostly that of NH₃ and two alkanes, which it binds too weakly or not at all. In rev-vdW-DF2, 7 differences between them of over 0.2 eV (0.61 on average) were 25% off, and 100% had the right sign. So rev-vdW-DF2 missed our pass mark (0.2 eV and 25%, with differences under 50% off and 85% right in sign). Trends between faces are barely tested. No measured case had a halogen, a precursor or a large ligand, or was on Mo or a compound.", "In all 26 whole reactions that were checked against tabulated enthalpies (of metal halides, carbonyls and RuO₄), all four methods put the way from the gaseous precursor to the film too far uphill, by a mean 1.6 to 1.9 eV a molecule (47% to 57% of the mean size). Their spread doesn't show this error, and how it's shared among the steps is unknown.", "A random 75 early fragments were searched again, about three times as hard and from another seed. In rev-vdW-DF2 that found a state over 0.1 eV lower (3% of a mean formation energy) in 6 of them, by at most 0.8 eV. The larger ones among them had had about 50 to 65 starts on PET-MAD, where later ones have 112."], "first_starts_that_became_something_else_on_PET-MAD": {"RhCl2* + Cl*": 76, "RhCl* + 2 Cl*": 11}, "adsorption_energy_eV": {"reaction": "RhCl3(g) → RhCl3*", "unpaired_electrons_in_the_gas": 2, "rev-vdW-DF2": -4.92, "r²SCAN+rVV10": -5.32, "optB88-vdW": -4.88, "RPBE": -3.1, "range": "2.22 eV, 49% of their mean size (0.44 eV without RPBE)", "signs": "agree"}, "formation_energy_eV": {"reaction": "Rh(solid) + 3 HCl(g) → RhCl3* + 1.5 H2(g)", "rev-vdW-DF2": -2.27, "r²SCAN+rVV10": -2.71, "optB88-vdW": -2.44, "RPBE": -0.87, "range": "1.84 eV, 89% of their mean size (0.44 eV without RPBE)", "signs": "agree"}, "desorption": {"about": "Whole, by detailed balance with an ideal gas, assuming that every collision sticks with no barrier, on 15 sites a nm². It may react sooner. The adsorbate's atoms vibrate harmonically on a rigid slab, with imaginary modes and those under 50 cm⁻¹ raised to that, which understates the entropy of what is loosely bound.", "°C": [200, 300, 400], "rev-vdW-DF2_zero_point_change_on_adsorbing_eV": 0.02, "free_energy_of_adsorption_at_10_Pa_eV": {"rev-vdW-DF2": [-3.54, -3.27, -3.0], "r²SCAN+rVV10": [-3.94, -3.66, -3.39], "optB88-vdW": [-3.5, -3.23, -2.96], "RPBE": [-1.72, -1.44, -1.17]}, "log10_rate_constant_per_s": {"rev-vdW-DF2": [-34.0, -25.0, -18.8], "r²SCAN+rVV10": [-38.2, -28.5, -21.7], "optB88-vdW": [-33.6, -24.7, -18.5], "RPBE": [-14.5, -9.0, -5.1], "range": [23.7, 19.5, 16.6], "range_without_RPBE": [4.6, 3.8, 3.2]}}, "in_rev-vdW-DF2": {"bonded": "Rh to 3 Rh; Cl to 1 Rh (×3)", "bonds_to_the_slab_Å": {"Rh1–Rh(s)": [2.53, 2.64, 2.64], "Cl2–Rh(s)": [2.36], "Cl3–Rh(s)": [2.37], "Cl4–Rh(s)": [2.37]}, "own_bonds_Å": {"Rh1–Cl2": 2.5, "Rh1–Cl3": 2.36, "Rh1–Cl4": 2.36}, "bader_charge_e": -0.74, "bader_charges_e": {"Rh1": 0.39, "Cl2": -0.39, "Cl3": -0.37, "Cl4": -0.37}, "work_function_eV": {"clean": 5.43, "with_it": 5.5}, "d_band_centre_of_the_bonded_atoms_when_clean_eV": -1.77, "largest_move_of_a_slab_atom_Å": 0.12, "wavenumbers_cm-1": "29 48 51 68 78 158 172 204 210 217 226 245", "poses_and_their_eV_above_it_on_the_structures_mesh": [["Rh to 3 Rh; Cl to 1 Rh (×3)", 0.0], ["Rh to 3 Rh; Cl to 1 Rh (×2); Cl to 2 Rh", 0.0], ["Rh to 3 Rh; Cl to 2 Rh; Cl to 1 Rh (×2)", 0.07]], "structure_Å": "Rh1 0.00 0.00 2.05; Cl2 2.16 -1.23 2.36; Cl3 -1.79 -1.52 2.33; Cl4 0.44 2.30 2.32; Rh(s) -1.27 0.74 -0.01; Rh(s) 0.12 -1.62 -0.03; Rh(s) 1.47 0.71 -0.03; Rh(s) 2.81 -1.62 0.12; Rh(s) -2.59 -1.62 0.10; Rh(s) 0.11 3.06 0.10"}, "doubts": ["Some of these results are doubtful; see the notes after them."], "notes_on_the_results": {"doubts": ["In DFT 2 of its 5 starts didn't stay whole, and the lowest of those became RhCl2* + Cl*, so this minimum may be a high and short-lived one, whose energy is no guide to how strongly the face binds it."]}, "run_times": ["a search for a fragment's poses with the learned potential PET-MAD (68 atoms): 788 s on 16 vCPUs (AMD EPYC).", "relaxations with a learned potential, and not DFT (68 atoms): 23 s on one shared H100.", "rev-vdW-DF2 relaxation of a slab, 6 runs (64 to 68 atoms): 27 to 242 s each on 16 vCPUs (AMD EPYC).", "rev-vdW-DF2 single point on a slab, with a search for lower electronic states, 4 runs (64 to 68 atoms): 21 to 412 s each on 16 vCPUs (AMD EPYC).", "r²SCAN+rVV10 single point on a slab, with a search for lower electronic states, 2 runs (64 to 68 atoms): 103 to 163 s each on 16 vCPUs (AMD EPYC).", "optB88-vdW single point on a slab, with a search for lower electronic states, 2 runs (64 to 68 atoms): 43 to 80 s each on 16 vCPUs (AMD EPYC).", "RPBE single point on a slab, with a search for lower electronic states, 2 runs (64 to 68 atoms): 26 to 48 s each on 16 vCPUs (AMD EPYC).", "rev-vdW-DF2 force constants of an adsorbate by finite differences in the DFT code (68 atoms): 332 s on 16 vCPUs (AMD EPYC)."]}